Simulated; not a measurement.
{"formula": "CuIn3As2Te2", "space_group": "P-4m2", "property": "relaxed structure and formation energy", "method": {"name": "r²SCAN+rVV10", "program": "dft", "known_error": "On compounds with a large volume per atom in our tests, it missed measured formation enthalpies by 0.06 eV per atom and volumes by 1.7% on average. Its competing phases and elements may have used one too. Put on one zero, their energies agreed within 0.13 meV per atom in nine of ten, but about one magnetic run in fifty ended in another state."}, "notes": ["A learned potential took the relaxation's first steps, and DFT finished it. No distortion of lower symmetry was looked for, except any that an order of spins or orbitals brings, so the crystal may be unstable against one.", "The values with spin–orbit coupling rest on a further run, with no atom moved. All the others leave it out.", "The hull is built from a list of measured and predicted phases of these elements, in the same method. Most of those were relaxed by a learned potential and then loosely by DFT, which in a few left the potential's cell as it was.", "In our tests the cohesive energies of 22 transition metals missed by 0.4 eV per atom on average, and a compound carries its elements' errors in proportion.", "A label such as In1 counts that element's sites, in the structure's order.", "The formation energy is relative to fcc Cu, fcc In, grey As and trigonal Te.", "Our list of phases has no other structure of this formula, so none was compared.", "r²SCAN+rVV10 puts Cu's and Ag's filled d levels too high, so such a compound's gap is typically 0.6 to 1.1 eV too narrow, and can close."], "caution": "Some of these results are doubtful; see the notes after them.", "structure": {"cell": {"a": 4.342, "c": 12.294}, "sites": [["Cu", "1a", 0, 0, 0], ["In", "1d", 0, 0, 0.5], ["In", "2f", 0.5, 0.5, 0.2555], ["As", "2g", 0, 0.5, 0.3774], ["Te", "2g", 0, 0.5, 0.8889]], "relaxed_in": "r²SCAN+rVV10", "before_relaxation": {"source": "a calculated one, made by putting other elements into a structure from the Materials Project or the Crystallography Open Database and relaxing it with the learned potential PET-OMat", "space_group": "P-4m2", "cell": {"a": 4.437, "c": 12.364}, "sites": [["Cu", "1a", 0, 0, 0], ["In", "1d", 0, 0, 0.5], ["In", "2f", 0.5, 0.5, 0.2549], ["As", "2g", 0, 0.5, 0.3765], ["Te", "2g", 0, 0.5, 0.8901]]}}, "values": {"formation_energy_eV_per_atom": -0.345, "energy_above_hull_meV_per_atom": 1, "cohesive_energy_eV_per_atom": 3.25, "band_gap_eV": 0.0, "states_at_fermi_level_per_eV_per_atom": 0.002, "unenhanced_sommerfeld_coefficient_mJ_per_K2_per_mol_of_atoms": 0.004, "density_g_per_cm3": 5.82, "volume_Å3_per_atom": 28.98, "magnetic_order": "none", "formation_energy_with_spin_orbit_eV_per_atom": -0.343, "band_gap_with_spin_orbit_eV": 0.0, "states_at_fermi_level_with_spin_orbit_per_eV_per_atom": 0.0, "dimensions_of_bonding": 3, "is_polar": false, "nearest_neighbours_Å": {"Cu–Te": 2.56, "In–As": 2.64}, "neighbours": {"Cu": "4 Te at 2.56 Å [CuTe₄ tetrahedron, angles 106 to 116°]", "In1": "4 As at 2.64 Å [InAs₄ tetrahedron]", "In2": "2 As at 2.64 Å and 2 Te at 2.80 Å [InAs₂Te₂ tetrahedron, angles 101 to 111°]", "As": "4 In at 2.64 Å", "Te": "2 Cu at 2.56 Å and 2 In at 2.80 Å"}, "lowest_mixture_of_other_formulas": [{"formula": "InAs", "space_group": "F-43m", "share_of_atoms": 0.5, "formation_energy_eV_per_atom": -0.36, "structure_is_from": "the Materials Project"}, {"formula": "CuInTe2", "space_group": "I-42d", "share_of_atoms": 0.5, "formation_energy_eV_per_atom": -0.333, "structure_is_from": "the Materials Project"}], "energy_above_that_mixture_meV_per_atom": 1}, "notes_on_the_results": {"notes": ["The states at the Fermi level are averaged over about 0.1 eV. The mesh of k-points doesn't resolve so few, so they and the Sommerfeld coefficient are only rough.", "Through its 4 Te, Cu shares corners with 4 Cu (Cu–Te–Cu 116°) and 8 In. Through its 4 As, In1 shares corners with 12 In (In–As–In 109 to 110°). Through its 2 As and 2 Te, In2 shares corners with 4 Cu and 8 In (In–As/Te–In 101 to 111°).", "The relaxed crystal is itself among the listed phases, one built by analogy with a form of CuIn₃As₂Se₂.", "No moments survive from a start with parallel spins.", "Any gap is under 0.05 eV, as the valence and conduction bands touch or nearly do. They are at most 0.04 eV apart.", "With spin–orbit coupling it has no gap, as the valence and conduction bands touch."]}, "run_times": {"relaxation_and_ground_state": ["The learned potential PET-MAD, first guess at the structure, which DFT may not use (8 atoms): 13 s on 4 vCPUs (AMD EPYC).", "r²SCAN+rVV10 single point, 4 runs (8 atoms): from 8 s (128 k-points, light settings) to 25 s (384 k-points) on 4 vCPUs (AMD EPYC), summing to 62 s.", "r²SCAN+rVV10 relaxation (8 atoms, 243 k-points, 5 steps): 12 s on 16 vCPUs (AMD EPYC).", "r²SCAN+rVV10 single point with band energies, 2 runs (8 atoms, 196 k-points): 15 s (bands at 121 k-points) and 16 s (bands at 328 k-points) on 16 vCPUs (AMD EPYC).", "r²SCAN+rVV10 single point with band energies (8 atoms, 196 k-points, bands at 10 k-points): 18 s on 4 vCPUs (AMD EPYC).", "r²SCAN+rVV10 single point with density of states (8 atoms, 147 k-points, 1,176-point k-mesh for the density of states): 15 s on 16 vCPUs (AMD EPYC).", "r²SCAN+rVV10+SOC single point with density of states (8 atoms, 147 k-points, 1,176-point k-mesh for the density of states): 72 s on 16 vCPUs (AMD EPYC).", "r²SCAN+rVV10+SOC single point with band energies, 2 runs (8 atoms, 147 k-points): 15 s (bands at 11 k-points) and 29 s (with a search for the band edges over many further k-points) on 16 vCPUs (AMD EPYC).", "Together these used 53 vCPU-minutes."]}}